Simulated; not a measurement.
{"formula": "UNiSi", "space_group": "Pnma", "property": "electric field gradients and quadrupole couplings", "method": {"name": "r²SCAN", "program": "our DFT code", "known_error": "In our tests on 74 crystals, none a known magnet or with a U, 83 quadrupole couplings lay typically 10% from the measured ones, but small ones can be far off, and in four salts with nearly degenerate d orbitals Fe's Mössbauer splittings were mostly 1.6 to 3 times too large."}, "notes": ["The gradients are for atoms at rest. Vzz is the tensor's principal value of largest size. A coupling is the size of eQVzz/h, for the isotope's tabulated quadrupole moment Q (Stone, IAEA, INDC(NDS)-0833, 2021).", "Spin–orbit coupling is left out, which can move the gradients at and beside U. In our tests it moved some heavy elements' by next to nothing, and Bi's in Bi₂Se₃ by over half.", "The gradient at Ni is less sure than the known error says. In our repeats of gradients over 0.3 × 10²¹ V/m² that passed our other checks, our DFT code's and VASP's sizes differed by over a quarter at 17 of 48 sites of Ni and 12 of 44 of Ir, against 4% of all others.", "The gradients are those of the magnetic state, whose order, uneven filling of the orbitals or slight distortion can give a site a gradient or an asymmetry that the structure's symmetry forbids. Where it makes a site's atoms differ, the largest is given. An NQR line leaves out the hyperfine field of that order, which would split it.", "The remaining notes are on the crystal's structure and ground state.", "A partly filled 5f shell has several states in r²SCAN, and a calculation can end in one that is up to 0.1 eV per atom above the lowest, with another gap and another ranking of the magnetic orders. In our tests, r²SCAN's volumes for metals with moments on uranium ran from 4% too small to 7% too large.", "DFT can miss strong correlation in the 5f bands of uranium, so the real states at the Fermi level may be quite different.", "r²SCAN can give a metal moments that are too large, or that the real one lacks, and can choose the wrong order."], "caution": "Some of these results are doubtful; see the notes after them.", "structure": {"cell": {"a": 7.044, "b": 4.195, "c": 6.861}, "sites": [["U", "4c", 0.0201, 0.25, 0.1972], ["Ni", "4c", 0.3139, 0.25, 0.9179], ["Si", "4c", 0.1894, 0.25, 0.5936]], "relaxed_in": "r²SCAN", "starting_structure": "a calculated one from the Materials Project"}, "values": {"sites": {"U": {"Vzz_1e21_V_per_m2": null}, "Ni": {"Vzz_1e21_V_per_m2": 2.04, "asymmetry": 0.37, "Vzz_axis": "at 65° to its shortest bond (to Si)", "isotope": "61Ni", "quadrupole_coupling_size_MHz": 7.99, "highest_NQR_line_MHz": 4.08}, "Si": {"Vzz_1e21_V_per_m2": 1.08, "asymmetry": 0.46}}}, "ground_state": {"method": "r²SCAN", "program": "our DFT code", "energy_above_hull_meV_per_atom": 31, "magnetic_order": "antiferromagnetic"}, "notes_on_the_results": {"notes": ["In 10²¹ V/m², Vzz comes out as +29.4 (asymmetry 0.43) at U. That isn't given as a value, since the f shell may be partly filled, and this calculation can't be relied on for which of its orbitals are filled.", "By Löwdin's projections, Ni's d orbitals hold 8.77 electrons, and dxy + dx²−y² − (dxz + dyz)/2 − dz² is +0.03, with z along the axis of Vzz. These counts move charge from anions to cations, so they compare only between sites with like neighbours, and to about 0.03 electron. A positive imbalance makes Vzz more positive, but uneven p orbitals, which aren't counted, often outweigh it.", "At Si, a coarser mesh of k-points may change the gradient by up to a quarter, or by 0.04 × 10²¹ V/m² where it is small.", "The remaining notes are on the crystal's structure and ground state.", "The crystal's relaxation moved far from the starting structure.", "The ground state's moments on uranium are the spins alone, without the orbital moments that spin–orbit coupling brings. The real moments on uranium, and their order, may be quite different, and in many such metals they vanish.", "Its starting structure has U atoms only 2.65 Å apart, so it was also relaxed from the more open forms that r²SCAN gives UIrSi and URhSi. Its ground state, which is the lowest of the three, comes from one of those."]}, "run_times": {"this_property": ["Our DFT code, r²SCAN single point with electric field gradients, 2 runs (24 atoms, spin-polarised): 3.8 min (216 k-points) and 5.5 min (490 k-points) on 16 vCPUs (Intel Xeon).", "Our DFT code, r²SCAN single point (24 atoms, 240 k-points, spin-polarised): 4.9 min on 16 vCPUs (Intel Xeon).", "Together these used 3.8 vCPU-hours."]}}